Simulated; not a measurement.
{"formula": "CaSeO4", "space_group": "I4_1/a", "property": "refractive index and optical absorption", "method": {"name": "r²SCAN by independent particles, moved to HSE06's gap, without excitons, local fields, phonons or spin–orbit coupling", "program": "dft", "known_error": "In our tests on 54 crystals with direct gaps over 1.2 eV, it missed the refractive index measured below the gap by 3% on average, while Abbe numbers were about a quarter too high, and absorption near the edge was often only half the measured."}, "notes": ["The remaining notes are on the crystal's structure and ground state.", "The gap in r²SCAN is typically 20 to 30% too narrow, by our tests."], "values": {"refractive_index_at_long_wavelengths": 1.77, "electronic_permittivity": 3.15, "refractive_index_at_589_nm": 1.8, "refractive_index_at_589_nm_by_polarisation": {"across c": 1.81, "along c": 1.77}, "birefringence_at_long_wavelengths": 0.036, "birefringence_at_589_nm": 0.038, "abbe_number": 56, "onset_of_direct_absorption_at_1_per_μm_eV": 5.86, "onset_above_band_gap_eV": 0.08, "onset_of_direct_absorption_at_10_per_μm_eV": 6.6, "direct_absorption_at_589_nm_per_μm": 0, "efficiency_of_an_ideal_solar_cell_0.5_μm_thick_by_direct_absorption_percent": 0.0}, "structure": {"origin_choice": 2, "cell": {"a": 5.055, "c": 11.631}, "sites": [["Ca", "4a", 0, 0.25, 0.125], ["Se", "4b", 0, 0.25, 0.625], ["O", "16f", 0.1318, 0.0089, 0.7014]], "relaxed_in": "r²SCAN", "starting_structure": "a calculated one from the Materials Project"}, "ground_state": {"method": "r²SCAN", "program": "dft", "energy_above_hull_meV_per_atom": 0, "magnetic_order": "none"}, "notes_on_the_results": {"notes": ["Every transition is moved up by 1.32 eV, which makes the least direct gap 5.83 eV, as in HSE06. The band gap in HSE06 is 5.78 eV, and without phonons nothing is absorbed between the two.", "The transition across r²SCAN's least direct gap, at Γ, is allowed: its Kane energy 2|p|²/m is 1.5 eV, as a mean over polarisations (2.2 across c and 0.00 along c). That is summed over the 2 transitions within about 0.03 eV of the lowest.", "Some polarisation reaches 1 per μm at 5.84 eV, and at 6.35 eV all of them do, a spread of 0.50 eV. By axis, it is first reached at 5.84 eV across c and 6.35 eV along c.", "Up to 13 eV, the mean ε₂, smoothed, has peaks of 1.6 at 7.4 eV, 4.7 at 10.5 eV and 5.5 at 11.8 eV.", "The onsets share the error of HSE06's gap. In our tests on crystals other than halides to which it gave 4 to 6 eV, HSE06 missed 14 measured band gaps by 0.4 eV on average, nearly always too narrow, and 28 edges of absorption by as much, either way."]}, "run_times": {"this_property": ["HSE06 single point with band energies (12 atoms, 32 k-points, bands at 1 k-point): 15 s on 16 vCPUs (Intel Xeon).", "r²SCAN single point with independent-particle optics, 2 runs (12 atoms, 128 k-points): 5 s (1 k-point for the optics, 33 empty bands) and 59 s (44 empty bands) on 4 vCPUs (AMD EPYC).", "Together these used 8.3 vCPU-minutes."]}}